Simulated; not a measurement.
{"formula": "Tl2MgSnS4", "space_group": "I-42m", "property": "spin–orbit splittings at the band edges", "method": {"name": "r²SCAN with spin–orbit coupling", "program": "dft", "known_error": "In our tests on 11 semiconductors with no atom heavier than tellurium, r²SCAN's split-off energies were typically 5% under the measured ones (in Carrier and Wei, arXiv:cond-mat/0403409), while its gaps are usually too narrow, and its spin splittings have had only one test against measurement (Sakano et al., arXiv:1205.3005)."}, "notes": ["The bands, and so the gap, were made self-consistent with spin–orbit coupling, with no atom moved.", "Coordinates of k are in the reciprocal axes of the conventional cell.", "The remaining notes are on the crystal's structure and ground state.", "Without spin–orbit coupling, a narrow gap in r²SCAN+rVV10 of a compound of Sb, Te, Hg or Tl can be too wide as well as too narrow.", "With spin–orbit coupling a gap in r²SCAN+rVV10 is usually too narrow, so it needn't be nearer the real one than the gap without."], "values": {"r²SCAN_gap_without_the_coupling_eV": 1.14, "r²SCAN_gap_with_the_coupling_eV": 0.92, "valence_top_at": "zone-boundary point k = (1, 0, 0)", "conduction_bottom_at": "zone-boundary point k = (1, 0, 0)", "valence_spin_splitting_meV": 0, "valence_spin_splitting_coefficient_α_eV_Å": "under 0.05", "conduction_spin_splitting_meV": 0, "conduction_spin_splitting_coefficient_α_eV_Å": 0.05}, "structure": {"cell": {"a": 7.811, "c": 6.534}, "sites": [["Tl", "4c", 0, 0.5, 0], ["Mg", "2a", 0, 0, 0], ["Sn", "2b", 0, 0, 0.5], ["S", "8i", 0.1655, 0.1655, 0.2586]], "relaxed_in": "r²SCAN+rVV10", "starting_structure": "a calculated one, made by putting other elements into a structure from the Materials Project or the Crystallography Open Database and relaxing it with the learned potential PET-OMat"}, "ground_state": {"method": "r²SCAN+rVV10", "program": "dft", "energy_above_hull_meV_per_atom": 30, "magnetic_order": "none"}, "notes_on_the_results": {"notes": ["Without the coupling, neither edge is a threefold level that lies clear of the other bands, so no split-off energy is given.", "Spins at the valence edge: the band's two branches lie within 1 meV of each other. Near the zone-boundary point k = (1, 0, 0) they have no splitting that is linear in k, or one with a coefficient under 0.05 eV Å.", "Spins at the conduction edge: the band's two branches lie within 1 meV of each other. Near the zone-boundary point k = (1, 0, 0) they part by 2αk, with a linear coefficient α of 0.05 eV Å across [0 0 1] and next to nothing along it. The spins turn the opposite way to k as k goes round the point, in Dresselhaus's pattern. Their component along any one axis makes up at most 50% of their squared length, with each direction of k weighted by its splitting squared. Rashba's pattern makes up 0% of the spins' squared length, with the same weights."]}, "run_times": {"this_property": ["r²SCAN single point, 2 runs (8 atoms): 6 s (45 k-points) and 10 s (192 k-points) on 4 vCPUs (Intel Xeon).", "r²SCAN single point with band energies, 2 runs (8 atoms, 45 k-points): 4 s (bands at 3 k-points) and 9 s (bands at 36 k-points) on 4 vCPUs (AMD EPYC).", "r²SCAN+SOC single point with band energies (8 atoms, 45 k-points, with a search for the band edges over many further k-points): 22 s on 16 vCPUs (Intel Xeon).", "Together these used 7.8 vCPU-minutes."]}}